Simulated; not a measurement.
{"formula": "U(PO4)F2", "space_group": "Pmmn", "property": "magnetic ground state among collinear orders", "method": {"name": "r²SCAN+rVV10", "program": "dft", "known_error": "On compounds of Ce, Yb and the actinides in our tests, it told rightly whether a magnet has a net moment or is an antiferromagnet in 29 of 41, and gave moments to 30 of 43 that have no magnetic order. Its competing phases and elements may have used any of our builds. Put on one zero, their energies agreed within 0.13 meV per atom in nine of ten, but about one magnetic run in fifty ended in another state."}, "notes": ["The moments are spins alone, and a site's is that within a sphere whose radius is about 0.4 of its atom's shortest bond.", "The values with spin–orbit coupling rest on a further run, with no atom moved and the spins started along c. All the others leave it out. A small change in an actinide's spin doesn't show that the coupling matters little.", "A partly filled 5f shell has several states in r²SCAN, and a calculation can end in one that is up to 0.1 eV per atom above the lowest, with another gap and another ranking of the magnetic orders.", "The moments on uranium are the spins alone, without the orbital moment, which opposes the spin and is usually as large or larger. The real moments on uranium, and their order, may be quite different, or they may vanish.", "r²SCAN puts the filled 5f levels of uranium too high and the empty ones too low, so the real gap may be much wider than r²SCAN's, as it was by 1.5 to 2 eV in our tests of three dioxides.", "With spin–orbit coupling a gap in r²SCAN+rVV10 is usually too narrow, so it needn't be nearer the real one than the gap without."], "caution": "Some of these results are doubtful; see the notes after them.", "structure": {"origin_choice": 2, "cell": {"a": 5.6, "b": 6.859, "c": 7.048}, "sites": [["U", "2a", 0.25, 0.25, 0.2438], ["P", "2b", 0.25, 0.75, 0.0975], ["O", "4e", 0.25, 0.567, 0.2208], ["O", "4f", 0.5255, 0.25, 0.0291], ["F", "4f", -0.0031, 0.25, 0.4473]], "relaxed_in": "r²SCAN+rVV10", "starting_structure": "a calculated one from the Alexandria database"}, "values": {"magnetic_order": "antiferromagnetic", "kind_of_order_is_decided_in_this_method": false, "net_moment_μB_per_formula_unit": 0.0, "site_moments_μB": {"U": [0.84, -0.84]}, "with_spin_orbit": {"sizes_of_spin_moments_μB": {"U": 0.78}}, "without_it_on_the_same_k_points": {"sizes_of_spin_moments_μB": {"U": 0.84}}, "list_of_orders": [{"order": "the ground state's order (spins opposed in 2/3 of the U–U pairs at 5.60 Å, half at 5.71 Å and none at 7.05 Å)", "energy_meV_per_magnetic_atom": -0.3}, {"order": "spins opposed in 2/3 of the U–U pairs at 5.60 Å, half at 5.71 Å and all at 7.05 Å", "energy_meV_per_magnetic_atom": -0.3}, {"order": "spins opposed in 1/3 of the U–U pairs at 5.60 Å, half at 5.71 Å and all at 7.05 Å", "energy_meV_per_magnetic_atom": -0.3}, {"order": "spins opposed in 1/3 of the U–U pairs at 5.60 Å, half at 5.71 Å and none at 7.05 Å", "energy_meV_per_magnetic_atom": -0.3}, {"order": "parallel spins", "energy_meV_per_magnetic_atom": 0}]}, "ground_state": {"method": "r²SCAN+rVV10", "program": "dft", "energy_above_hull_meV_per_atom": 0}, "notes_on_the_results": {"notes": ["By their coarse meshes of k-points, the list's energies can be several meV off.", "The lowest orders that were compared lie within 1 meV per magnetic atom of each other, so in this method the crystal would order only below about 10 K, if at all, unless other pairs of spins couple more strongly.", "The magnetic order is undecided, since the lowest states are too close to rank with confidence. One of them has a net moment of 1.0 μB per formula unit, and the values are for another. Spins are opposed in 2/3 of the U–U pairs at 5.60 Å and in half at 5.71 Å. The spins form alternating (110) layers, 4.3 Å apart.", "This is the lowest state found from 11 collinear starts. The list's distances and energies, per U, are from rougher runs with fewer k-points, on the structure relaxed from parallel spins. With the full k-points, and relaxed only where that promised a gain, this state lies 0.3 meV per U below parallel spins. Relaxing this order promised next to no gain, so its structure is the one to which the parallel start relaxed. The gap depends on the order: in r²SCAN+rVV10 and on the same k-points, another state, with a net moment of 1.0 μB per formula unit, has a gap that is 0.10 eV narrower. The list leaves out further states, from −0.1 up."]}}